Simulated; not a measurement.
{"material": "amorphous Zr₅₇Al₃₂Nb₁₁ oxide", "nominal_atomic_percent": {"Al": 11.05, "Nb": 3.8, "O": 65.46, "Zr": 19.69}, "how_its_cells_were_made": "The learned potential PET-MAD-S 1.6 cooled 6 melts of about 101 atoms (starting temperature 3600 to 3900 K) at 78 to 86 K/ps, with its pressure corrected to DFT's, to 45% of their starting temperature, and then to 300 K in a few ps. VASP, in r²SCAN+rVV10 without spin, then relaxed each glass's atoms and volume at 0 K. Springs kept the hot anions from pairing. So fast a quench leaves more disorder than a real glass has, and the composition may really crystallise or unmix.", "cells": 6, "density": {"method": "The volume that VASP's r²SCAN+rVV10 gave after the learned potential's quench.", "known_error": "It was 4% from the measured density (root mean square) in 45 oxide glasses and dense films.", "g_per_cm3": 4.88}, "thermal_conductivity": {"method": "Calculated by the harmonic theory of Allen and Feldman, in r²SCAN+rVV10 without spin, by our plane-wave PAW DFT code. That relaxed each cell's atoms again at its volume, to 0.003 eV/Å, and found its force constants by perturbation theory, at 500 eV and Γ. They were interpolated to 4×4×4 wavevectors, with the long-ranged forces of the Born charges. A mode's diffusivity sums its couplings to the others by the heat flux, and we gave that sum's delta function a Gaussian's standard deviation of 1.2 to 1.3 meV, which is four spacings of the lower half of the modes. The modes have Bose–Einstein statistics, and the structure is frozen at every temperature. Anharmonicity, the long free paths of sound waves, any electrons' heat and a film's interfaces are left out.", "known_error": "It usually reads low, and it failed its check on films. For about 55 bulk oxide glasses at room temperature, it gave a median 0.8 of the measured value, and 0.65 to 1.1 for eight in ten. About a quarter of those were measured as diffusivities, which we multiplied by our own heat capacities. For 19 oxide and nitride films the median was 0.8 too, but that range was 0.5 to 1.6, and it predicted the changes between one laboratory's films no better than assuming none. In–Zn and In–Ga–Zn oxides read 0.45 to 0.75, and no oxide of Hf or Zr could be checked. Other temperatures are nearly unchecked, and the cold values can be much lower still, as Si₃N₄'s was at 100 K.", "numerical_tests": "In tests on three to fourteen oxide cells each, other k-points, a higher cutoff or HSE06 moved the value at 300 K by under 2%. Twice the atoms moved Al₂O₃'s by 2%, and SiO₂'s by −1 ± 8%. VASP's force constants, with our own sum, agreed within 3% in two cells.", "at_300_k_w_per_m_k": 1.04, "its_standard_error_over_the_cells": 0.02, "by_cell_at_300_k_w_per_m_k": {"1": 1.04, "2": 1.06, "3": 1.01, "4": 1.1, "5": 0.971, "6": 1.08}, "thermal_diffusivity_at_300_k_mm2_per_s": 0.415, "by_temperature_w_per_m_k": {"100 K": 0.462, "150 K": 0.678, "200 K": 0.84, "250 K": 0.958, "300 K": 1.04, "400 K": 1.15, "500 K": 1.21, "600 K": 1.25}}, "minimum_thermal_conductivity": {"method": "Cahill and Pohl's formula, for comparison, with the speeds of sound from Voigt's averages of VASP's r²SCAN+rVV10 elastic constants. For those a learned potential proposed how the ions follow a strain.", "known_error": "For about 75 oxides and nitrides, the value at 300 K was a median 1.0 times the measured one, and 0.7 to 1.6 for eight in ten. Such cells' Young's moduli average about a fifth under the measured ones, so the speeds are probably a tenth low.", "longitudinal_and_transverse_speeds_km_per_s": [6.28, 3.33], "at_300_k_w_per_m_k": 1.2, "at_high_temperature_w_per_m_k": 1.4}, "thermodynamics": {"method": "Our harmonic sums over the same r²SCAN+rVV10 modes of our DFT code, at constant volume.", "known_error": "They weren't checked against measurements. They leave out anharmonicity, expansion, the glass transition and the configurational entropy.", "heat_capacity_j_per_g_k": {"100 K": 0.182, "150 K": 0.297, "200 K": 0.39, "250 K": 0.462, "300 K": 0.515, "400 K": 0.585, "500 K": 0.625, "600 K": 0.649}, "vibrational_entropy_at_300_k_j_per_k_and_mole_of_atoms": 17.0, "zero_point_energy_mev_per_atom": 75.4}, "vibrations": {"method": "Our sums over the same harmonic r²SCAN+rVV10 modes and Allen–Feldman diffusivities of our DFT code, with the cells pooled. A participation ratio is 1 where all atoms share a mode's energy equally.", "known_error": "They weren't checked against measurements. In four cells of various glasses, VASP's wavenumbers agreed within about 5 cm⁻¹ (root mean square). So small a cell describes the lowest band poorly, and overstates a localised mode's participation ratio.", "columns": ["per cent of the modes", "their mean diffusivity in mm²/s", "per cent of the conductivity at 300 K", "their mean participation ratio at Γ", "per cent of the infrared intensity at Γ, by the Born charges of every cell"], "by_wavenumber_per_cm": {"0 to 50": [0.8, 1.396, 3.8, 0.22, 0.1], "50 to 100": [4.2, 0.692, 9.6, 0.26, 0.8], "100 to 150": [7.2, 0.544, 12.8, 0.31, 1.5], "150 to 200": [8.2, 0.485, 12.5, 0.36, 2.7], "200 to 250": [8.4, 0.439, 11.2, 0.44, 5.4], "250 to 300": [8.4, 0.401, 9.7, 0.45, 8.4], "300 to 350": [7.8, 0.36, 7.7, 0.47, 8.6], "350 to 400": [7.6, 0.344, 6.8, 0.44, 11.8], "400 to 450": [7.5, 0.337, 6.0, 0.42, 11.2], "450 to 500": [7.1, 0.333, 5.2, 0.39, 11.1], "500 to 550": [6.6, 0.307, 4.1, 0.36, 9.6], "550 to 600": [5.5, 0.3, 3.1, 0.33, 7.6], "600 to 650": [4.4, 0.295, 2.2, 0.31, 5.8], "650 to 700": [4.2, 0.301, 1.9, 0.3, 4.7], "700 to 750": [3.7, 0.303, 1.5, 0.28, 3.1], "750 to 800": [3.3, 0.269, 1.0, 0.22, 3.0], "800 to 850": [2.6, 0.215, 0.6, 0.15, 1.8], "850 to 900": [1.2, 0.183, 0.2, 0.09, 1.4], "900 to 950": [0.9, 0.091, 0.1, 0.05, 1.0], "950 to 1000": [0.2, 0.08, 0.0, 0.02, 0.3]}}, "dielectric_response": {"method": "Perturbation theory in r²SCAN+rVV10 by our DFT code, on a shifted 2×2×2 mesh, with the ions' part from the harmonic modes at Γ. One soft mode can dominate that part in a cell, so these are medians over every cell.", "known_error": "These weren't themselves checked against measurements. In 356 oxide cells both constants were a median 2% above those of a method in VASP, whose static constant erred by about 25% against measured oxides. That one was 1.6 to 1.8 times too high for five of nine films with much La or Zr, and only 0.4 to 0.6 of the four highest measured constants, those of Nb₂O₅, SrTa₂O₆, LaLuO₃ and a bismuth borate.", "electronic_dielectric_constant": 4.3, "static_dielectric_constant": 20.3, "mean_born_charges_e": {"Al": 3.08, "Nb": 5.56, "O": -2.36, "Zr": 5.04}}, "run_times": ["r²SCAN+rVV10 relaxation, perturbation theory with a field and Allen–Feldman sums in our DFT code, 6 runs (96 to 104 atoms): 434 to 655 s each on 16 vCPUs (AMD EPYC)."]}